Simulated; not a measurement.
{"formula": "V3Sn", "space_group": "Pm-3n", "property": "electron–phonon coupling and superconductivity", "method": {"name": "An attempt at harmonic phonons and their coupling to the electrons by linear response in r²SCAN, without spin–orbit coupling", "program": "dft", "known_error": "In our tests, several metals that have been made had an imaginary phonon in PBEsol, and of the 48 that didn't, three had one in r²SCAN."}, "notes": ["The run wasn't on the structure given, but on the one to which it relaxes again in r²SCAN without moments.", "The remaining notes are on the crystal's structure and ground state.", "r²SCAN can give a metal moments that are too large, or that the real one lacks, and can choose the wrong order.", "r²SCAN's large moments on V made several metals' volumes over 5% too large in our tests."], "caution": "The crystal's structure or ground state is in some doubt; see the notes after the results.", "values": {"electron_phonon_coupling_lambda": null, "superconducting_temperature_K": null}, "structure": {"cell": {"a": 5.027}, "sites": [["V", "6c", 0.25, 0, 0.5], ["Sn", "2a", 0, 0, 0]], "relaxed_in": "r²SCAN", "starting_structure": "a measured one from the Crystallography Open Database"}, "measured": ["The measured electron–phonon coupling is 0.56, by McMillan's formula from the critical temperature, from the heat capacity (Knapp et al., Physical Review B, 1976).", "The measured superconducting critical temperature is 4.1 K (Oota et al., Japanese Journal of Applied Physics, 1980).", "The coupling isn't measured directly. It is fitted to a tunnelling spectrum, or worked out from the critical temperature with an assumed Coulomb repulsion."], "ground_state": {"method": "r²SCAN", "program": "dft", "energy_above_hull_meV_per_atom": 0, "magnetic_order": "antiferromagnetic"}, "notes_on_the_results": {"notes": ["No value is given. The ground state has moments, which a run in PBEsol didn't keep, and this calculation is of the crystal without them.", "In r²SCAN it has an imaginary harmonic phonon, of 2.5i meV at q = (0.5, 0, 0) in the reciprocal axes of the cell that is given. The crystal may distort, or be held by its atoms' own motion, or the functional may be wrong. A mode this small can also come from too few k-points. Over the two modes of that frequency, V has 73% of the atoms' mean square displacement and Sn 27%. Of the mean square motion between V and its nearest neighbours (V), nearly all is across the bonds. There were 2 runs, in which the phonons' mesh, the k-points and the Fermi surface's mesh stood for supercells of the following widths. At 15, 30 and 89 Å, some phonons came out imaginary between the calculated wavevectors. At 17, 34 and 103 Å, a calculated phonon was imaginary, at 2.5i meV.", "The remaining notes are on the crystal's structure and ground state.", "In its magnetic order, a distortion strains the crystal by up to 0.3% and shifts atoms by up to 0.04 Å, which is averaged out in the structure that is given.", "Spin–orbit coupling takes the ground state's density of states at the Fermi level from 0.18 to 0.30 per eV per atom."]}, "run_times": {"this_property": ["r²SCAN single point, 2 runs (8 atoms): 5 s (5×5×5 k-mesh) and 6 s (686 k-points) on 4 vCPUs (AMD EPYC).", "r²SCAN relaxation (8 atoms, 500 k-points, 6 steps): 10 s on 4 vCPUs (AMD EPYC).", "r²SCAN DFPT electron–phonon coupling with its ground state, Boltzmann resistivity and Eliashberg equations, completed despite an imaginary phonon (8 atoms, 6×6×6 k-mesh, 3×3×3 q-mesh, 18×18×18 fine k- and q-mesh): 8.0 min on 16 vCPUs (AMD EPYC).", "r²SCAN DFPT electron–phonon coupling with its ground state, Boltzmann resistivity and Eliashberg equations, stopped early after an imaginary phonon (8 atoms, 256 k-points, 32-point q-mesh): 64 s on 60 vCPUs (Intel Xeon).", "Together these used 3.2 vCPU-hours."]}}